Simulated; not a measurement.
{"formula": "Ta4Nb5V", "space_group": "P4/mmm", "property": "electric field gradients and quadrupole couplings", "method": {"name": "r²SCAN", "program": "dft", "known_error": "In our tests on 74 crystals, none a known magnet or with a U, 83 quadrupole couplings lay typically 10% from the measured ones, but small ones can be far off, and in four salts with nearly degenerate d orbitals Fe's Mössbauer splittings were mostly 1.6 to 3 times too large."}, "notes": ["The gradients are for atoms at rest. Vzz is the tensor's principal value of largest size. A coupling is the size of eQVzz/h, for the isotope's tabulated quadrupole moment Q (Stone, IAEA, INDC(NDS)-0833, 2021). A site's number counts its element's sites in the structure's order.", "Spin–orbit coupling is left out, which can move the gradients at and beside Ta. In our tests it moved some heavy elements' by next to nothing, and Bi's in Bi₂Se₃ by over half.", "The gradients are those of the magnetic state, whose order, uneven filling of the orbitals or slight distortion can give a site a gradient or an asymmetry that the structure's symmetry forbids. Where it makes a site's atoms differ, the largest is given. An NQR line leaves out the hyperfine field of that order, which would split it.", "The remaining notes are on the crystal's structure and ground state.", "r²SCAN can give a metal moments that are too large, or that the real one lacks, and can choose the wrong order."], "caution": "Some of these results are doubtful; see the notes after them.", "values": {"sites": {"Ta1": {"Vzz_1e21_V_per_m2": null}, "Ta2": {"Vzz_1e21_V_per_m2": -0.94, "asymmetry": 0.0, "isotope": "181Ta", "quadrupole_coupling_size_MHz": 72.1, "highest_NQR_line_MHz": 15.4}, "Nb1": {"Vzz_1e21_V_per_m2": 0.34, "asymmetry": 0.0, "Vzz_axis": "along c", "isotope": "93Nb", "quadrupole_coupling_size_MHz": 2.62, "highest_NQR_line_MHz": 0.437}, "Nb2": {"Vzz_1e21_V_per_m2": 0.51, "asymmetry": 0.0, "Vzz_axis": "along c", "isotope": "93Nb", "quadrupole_coupling_size_MHz": 3.96, "highest_NQR_line_MHz": 0.659}, "Nb3": {"Vzz_1e21_V_per_m2": 0.67, "asymmetry": 0.0, "Vzz_axis": "along c (towards a neighbouring Nb)", "isotope": "93Nb", "quadrupole_coupling_size_MHz": 5.21, "highest_NQR_line_MHz": 0.868}, "V": {"Vzz_1e21_V_per_m2": -0.58, "asymmetry": 0.0, "isotope": "51V", "quadrupole_coupling_size_MHz": 0.731, "highest_NQR_line_MHz": 0.157}}}, "structure": {"cell": {"a": 3.296, "c": 16.306}, "sites": [["Ta", "2g", 0, 0, 0.1015], ["Ta", "2g", 0, 0, 0.3043], ["Nb", "1c", 0.5, 0.5, 0], ["Nb", "2h", 0.5, 0.5, 0.2037], ["Nb", "2h", 0.5, 0.5, 0.4055], ["V", "1b", 0, 0, 0.5]], "relaxed_in": "r²SCAN", "starting_structure": "a calculated one from the Alexandria database"}, "ground_state": {"method": "r²SCAN", "program": "dft", "energy_above_hull_meV_per_atom": 39, "magnetic_order": "antiferromagnetic"}, "notes_on_the_results": {"notes": ["In 10²¹ V/m², Vzz comes out as −0.02 (asymmetry 0.00) at Ta1. That isn't given as a value, since it changes much with the k-points.", "At Nb1, a coarser mesh of k-points changes the gradient by 14%.", "At Nb2, a coarser mesh of k-points changes the gradient by 13%.", "At Nb3, a coarser mesh of k-points changes the gradient by 14%.", "By Löwdin's projections, Nb1's d orbitals hold 4.42 electrons, and dxy + dx²−y² − (dxz + dyz)/2 − dz² is 0.00, with z along the axis of Vzz; Nb2's d orbitals hold 4.43 electrons, and dxy + dx²−y² − (dxz + dyz)/2 − dz² is +0.01, with z along the axis of Vzz; Nb3's d orbitals hold 4.43 electrons, and dxy + dx²−y² − (dxz + dyz)/2 − dz² is 0.00, with z along the axis of Vzz. These counts move charge from anions to cations, so they compare only between sites with like neighbours, and to about 0.03 electron. A positive imbalance makes Vzz more positive, but uneven p orbitals, which aren't counted, often outweigh it.", "At Ta2 and V, a coarser mesh of k-points may change the gradient by up to a quarter, or by 0.04 × 10²¹ V/m² where it is small."]}, "run_times": {"this_property": ["r²SCAN single point with electric field gradients, 2 runs (20 atoms, spin-polarised): 28 s (256 k-points) and 66 s (512 k-points) on 16 vCPUs (AMD EPYC).", "r²SCAN single point (20 atoms, 256 k-points, spin-polarised): 40 s on 16 vCPUs (AMD EPYC).", "Together these used 36 vCPU-minutes."]}}